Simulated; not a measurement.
{"formula": "La2Pd3Al5", "space_group": "Ibam", "property": "Bader charges", "method": {"name": "r²SCAN, with Bader's analysis of the density", "program": "our DFT code", "known_error": "In our tests on over 100 crystals, our DFT code's and VASP's mean charges of an element differed by 0.01 e in the median, and by about 0.3 e at most, in perchlorates, where our DFT code's match a calculation with all the electrons."}, "notes": ["Sites are numbered by element in the order of the structure's list, and are given only where an element's atoms differ by 0.05 e or more.", "A Bader charge is not an oxidation state: in a salt it's usually smaller, and in an alloy it also counts how the atoms share the space.", "Our own script averages the atoms' charges, and gives any maximum of the density on a bond between two like atoms of a non-metal or metalloid to those atoms.", "Electrons between the atoms, as in an electride, count as an atom's unless the density has a maximum there."], "structure": {"cell": {"a": 10.611, "b": 12.785, "c": 5.853}, "sites": [["La", "8j", 0.224, 0.3617, 0], ["Pd", "4a", 0, 0, 0.25], ["Pd", "8j", 0.1038, 0.6385, 0], ["Al", "4b", 0.5, 0, 0.25], ["Al", "8g", 0, 0.2168, 0.25], ["Al", "8j", 0.1571, 0.0965, 0]], "relaxed_in": "r²SCAN", "starting_structure": "a calculated one from the Alexandria database"}, "values": {"mean_charges_e": {"La": 1.45, "Pd": -2.31, "Al": 0.81}, "charges_of_unlike_sites_e": {"Pd1": -1.99, "Pd2": -2.48, "Al1": 1.35, "Al2": 0.61, "Al3": 0.74}, "mean_basin_volumes_Å3": {"La": 22.4, "Pd": 28.7, "Al": 13.5}}, "ground_state": {"method": "r²SCAN", "program": "our DFT code", "energy_above_hull_meV_per_atom": 21, "magnetic_order": "none"}, "run_times": {"this_property": ["Our DFT code, r²SCAN single point with Bader charges (20 atoms, 288 k-points): 23 s on 16 vCPUs (AMD EPYC)."]}}